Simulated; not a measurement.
{"formula": "LaErS3", "space_group": "P2_1/m", "property": "surface energy and band edges", "of": {"face": "(1 0 0)", "termination": "S, with Er (out of ErS) at 0.32 Å, S (out of ErS) at 1.02 Å and LaS at 1.59 Å beneath it as cut"}, "method": {"name": "r²SCAN on a slab, with HSE06 for the band edges that are marked so", "program": "our DFT code", "known_error": "In our tests on ten faces, ionisation energies were on average 0.4 eV off in HSE06 and 0.8 in r²SCAN, and up to 1.1 and 1.7 too low (MgO), and seven faces' affinities 0.3 and 0.4 eV off on average, and up to 0.9 and 1.2; the surface energy is untested."}, "notes": ["The band edges are the crystal's own, and leave out the face's states in the gap.", "The cut isn't flat, but goes round some atoms.", "The cut breaks 9.2 La–S (3.06 to 3.09 Å) and 4.6 Er–S (2.65 to 2.93 Å) bonds per nm², for the two new faces together.", "The band edges leave out the 4f levels of Er, which may really lie in the gap and set the ionisation energy or the affinity.", "The slab is bare and stoichiometric. A learned potential (PET-OMat) chose its cut and starting positions, from which r²SCAN relaxed it, with its middle held. A reconstruction may have been missed.", "The remaining notes are on the crystal's structure and ground state.", "Er is calculated as trivalent, with its 4f electrons held in the core, so their moment and levels are left out. Its PAW file is pslibrary's, regenerated with an added f projector that was set by agreement with VASP."], "structure": {"cell": {"a": 11.081, "b": 4.005, "c": 21.63, "beta": 101.28}, "sites": [["La", "2e", 0.0913, 0.25, 0.3651], ["La", "2e", 0.1999, 0.25, 0.0362], ["La", "2e", 0.3096, 0.25, 0.2337], ["La", "2e", 0.6987, 0.25, 0.2659], ["Er", "2e", 0.0286, 0.25, 0.8499], ["Er", "2e", 0.1815, 0.25, 0.5465], ["Er", "2e", 0.447, 0.25, 0.9167], ["Er", "2e", 0.5221, 0.25, 0.587], ["S", "2e", 0.0358, 0.25, 0.2296], ["S", "2e", 0.1251, 0.25, 0.6622], ["S", "2e", 0.2538, 0.25, 0.8252], ["S", "2e", 0.3653, 0.25, 0.4647], ["S", "2e", 0.4556, 0.25, 0.1343], ["S", "2e", 0.4926, 0.25, 0.7193], ["S", "2e", 0.6422, 0.25, 0.0138], ["S", "2e", 0.6571, 0.25, 0.4021], ["S", "2e", 0.7469, 0.25, 0.6721], ["S", "2e", 0.7951, 0.25, 0.8648], ["S", "2e", 0.9133, 0.25, 0.5347], ["S", "2e", 0.9424, 0.25, 0.0575]], "relaxed_in": "r²SCAN", "starting_structure": "a calculated one from the Materials Project", "slab": {"atoms": 80, "thickness_A": 21.7, "surface_cell": {"a": 4.0, "b": 21.63, "gamma": 90.0}}}, "values": {"surface_energy_J_per_m2": 0.76, "ionisation_energy_eV": 5.51, "electron_affinity_eV": 4.45, "ionisation_energy_hse06_eV": 5.83, "electron_affinity_hse06_eV": 4.34, "gap_at_face_eV": 0.66, "filled_surface_states_above_valence_top_eV": 0.41, "tensile_surface_stress_averaged_over_directions_N_per_m": 0.3, "outer_atoms_move_out_from_slab_middle_A": {"S": -0.26}}, "ground_state": {"method": "r²SCAN", "program": "our DFT code", "energy_above_hull_meV_per_atom": 0, "magnetic_order_without_4f_moments": "none"}, "notes_on_the_results": {"notes": ["The remaining notes are on the crystal's structure and ground state.", "At its size, the gap in r²SCAN is typically 20 to 40% too narrow, by our tests, and can be under half the real one."]}, "run_times": {"this_property": ["The learned potential PET-OMat, first guess at the structure, which DFT may not use (40 atoms): 10 s on 4 vCPUs (AMD EPYC).", "The learned potential PET-OMat, screening and relaxations of candidate slabs, 3 runs (at most 128 atoms): from 96 s (1 face) to 9.2 min (14 faces) on 16 vCPUs, summing to 13 min.", "Our DFT code, r²SCAN relaxation in a fixed cell, 6 runs (cell with vacuum): from 43 s (40 atoms, 8 k-points, 5 steps) to 4.2 min (120 atoms, 4 k-points, 7 steps) on 16 vCPUs, summing to 9.9 min.", "Our DFT code, r²SCAN single point, 12 runs: from 10 s (40 atoms, 20 k-points) to 1.8 min (80 atoms, 14 k-points, cell with vacuum) on 16 vCPUs, summing to 9.3 min.", "Our DFT code, r²SCAN single point, 2 runs (40 atoms, cell with vacuum): 55 s (4 k-points) and 65 s (6 k-points) on 4 vCPUs (Intel Xeon).", "Our DFT code, r²SCAN single point with band energies, 4 runs: from 28 s (40 atoms, 21 k-points, bands at 1 k-point) to 4.0 min (80 atoms, 14 k-points, bands at 15 k-points, cell with vacuum) on 16 vCPUs, summing to 9.7 min.", "Our DFT code, r²SCAN single point with band energies (40 atoms, 10 k-points, bands at 1 k-point): 46 s on 4 vCPUs (Intel Xeon).", "Our DFT code, HSE06 single point, 2 runs: 5.1 min (40 atoms, 6 k-points) and 4.3 h (80 atoms, 4 k-points, cell with vacuum) on 32 vCPUs (Intel Xeon).", "Our DFT code, HSE06 single point, 2 runs (40 atoms, cell with vacuum): 8.7 min (6 k-points) and 49 min (4 k-points) on 16 vCPUs.", "Together these used 167 vCPU-hours.", "These runs were for 3 cuts of its faces together."]}}